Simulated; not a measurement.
{"formula": "InP", "space_group": "Fm-3m", "property": "relaxed structure and formation energy", "method": {"name": "r²SCAN", "program": "dft", "known_error": "On compounds other than oxides and halides in our tests, it missed measured formation enthalpies by 0.06 eV per atom and volumes by 1.6% on average. Its competing phases and elements may have used any of our builds. Put on one zero, their energies agreed within 0.13 meV per atom in nine of ten, but about one magnetic run in fifty ended in another state."}, "notes": ["A learned potential took the relaxation's first steps, and DFT finished it. No distortion of lower symmetry was looked for, except any that an order of spins or orbitals brings, so the crystal may be unstable against one.", "The hull is built from a list of measured and predicted phases of these elements, in the same method. Most of those were relaxed by a learned potential and then loosely by DFT, which in a few left the potential's cell as it was.", "The states at the Fermi level are averaged over about 0.1 eV.", "A real form can lie above another if it is made at high pressure or temperature. DFT can also misrank two forms, as r²SCAN puts rutile above anatase, and hcp Co above bcc."], "structure": {"cell": {"a": 5.495}, "sites": [["In", "4a", 0, 0, 0], ["P", "4b", 0.5, 0.5, 0.5]], "relaxed_in": "r²SCAN", "before_relaxation": {"source": "a calculated one from the Materials Project", "space_group": "Fm-3m", "cell": {"a": 5.538}, "sites": [["In", "4a", 0, 0, 0], ["P", "4b", 0.5, 0.5, 0.5]]}}, "values": {"formation_energy_eV_per_atom": -0.101, "energy_above_hull_meV_per_atom": 277, "cohesive_energy_eV_per_atom": 2.99, "band_gap_eV": 0.0, "states_at_fermi_level_per_eV_per_atom": 0.56, "unenhanced_sommerfeld_coefficient_mJ_per_K2_per_mol_of_atoms": 1.33, "density_g_per_cm3": 5.84, "volume_Å3_per_atom": 20.74, "magnetic_order": "none", "dimensions_of_bonding": 3, "is_polar": false, "nearest_neighbours_Å": {"In–P": 2.75}, "neighbours": {"In": "6 P at 2.75 Å [InP₆ octahedron]", "P": "6 In at 2.75 Å"}, "shortest_distances_of_other_pairs_Å": {"In–In": 3.89}, "lowest_mixture_of_other_formulas": [{"formula": "InP3", "space_group": "R-3m", "share_of_atoms": 0.667, "formation_energy_eV_per_atom": -0.144, "structure_is_from": "the Materials Project"}, {"formula": "In", "space_group": "Cmce", "share_of_atoms": 0.333, "formation_energy_eV_per_atom": -0.019, "lies_below_the_elements_reference": true, "structure_is_by_analogy": true}], "energy_above_that_mixture_meV_per_atom": 2}, "measured": ["Measured on InP (zincblende, F-43m): band gap 1.34 eV (300 K, direct).", "Measured on InP (F-43m): band gap 1.41 eV.", "Measured on InP (phase not stated): band gap 1.34 eV (direct, optical).", "Measured on InP (F-43m): cohesive energy 158.6 kcal/mol.", "Measured on InP (F-43m): cohesive energy 155.7 kcal/mol (298 K).", "Measured on InP (zincblende, F-43m): cohesive energy 159 kcal/mol.", "Measured on InP (cubic -43m, F-43m): density 4787 kg/m³.", "Measured on InP (F-43m): density 4.8 g/cm³ (given as specific gravity).", "Measured on InP (F-43m): density 4.79 g/cm³ (theoretical density).", "Measured on InP (F-43m): formation enthalpy -75 kJ/mol (298 K, thermochemical tables).", "Measured on InP (F-43m): formation enthalpy -0.46 eV/atom (298 K).", "Measured on InP (F-43m): volume 25.03 Å³/atom (diffraction)."], "notes_on_the_results": {"notes": ["Through its 6 P, In shares edges with 12 In, and corners with 6 In (In–P–In 180°).", "The formation energy is relative to tetragonal In and black P (measured enthalpies usually start from red P or else from white P, which lies higher).", "The crystal lies 277 meV per atom above another structure of this formula, a measured one (COD 9008852) in space group F-43m. That structure has a formation energy of −0.378 eV per atom and 25.7 Å³ per atom, and is listed with 2 atoms in its primitive cell. On its own mesh of k-points, that structure's gap is 1.0 eV in r²SCAN.", "The relaxed crystal is itself among the listed phases, one from the Materials Project, and the Materials Project or the COD lists a sample in its space group.", "No moments survive from a start with parallel spins."]}, "run_times": {"relaxation_and_ground_state": ["r²SCAN single point, 3 runs (2 atoms): from 3 s (11×11×11 k-mesh, light settings) to 4 s (11×11×11 k-mesh, spin-polarised, light settings) on 4 vCPUs, summing to 11 s.", "r²SCAN relaxation, 2 runs (2 atoms, 4 steps): 5 s (17×17×17 k-mesh) and 9 s (13×13×13 k-mesh) on 4 vCPUs (Intel Xeon).", "r²SCAN single point with band energies (2 atoms, 1,024 k-points, bands at 177 k-points): 4 s on 4 vCPUs (AMD EPYC).", "Together these used 1.9 vCPU-minutes."]}}